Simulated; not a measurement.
{"formula": "Ba2ZrS4", "space_group": "I4/mmm", "property": "barrier to an ion's migration", "of": {"ion": "S", "charge": -2, "mechanism": "vacancy", "path": "the easiest"}, "method": {"name": "r²SCAN+rVV10 in a supercell, on paths from nudged elastic bands in the learned potential PET-MAD", "program": "The DFT code, with UPET 0.3.1 and ASE 3.30 for the paths", "known_error": "For doubly charged ions in crystals without moments we have compared only four barriers with measurements, which plain r²SCAN missed by 0.1 to 0.3 eV, three of them too low."}, "notes": ["The barrier is the least energy, above the lowest form of one isolated vacancy, at which the hops that were found join into an endless path. The energy to make the vacancy, its binding to other defects, and zero-point motion are left out.", "The supercell has 63 atoms and repeats every 13.1 Å, with the crystal's lattice held. The vacancy is made by removing S²⁻, against a uniform background charge, so no polaron goes with it.", "The potential's own figures come from structures that the learned potential PET-MAD relaxed and DFT didn't. The potential was trained on r²SCAN, and has no notion of charge.", "An element's sites are numbered in the order in which the structure lists them.", "The search follows a limited number of forms and hops, and can miss a lower path.", "Fixed settings of the search for hops, unless a run says otherwise: BFGS relaxes the defect's forms to 0.015 eV/Å or for 150 steps, whichever comes first. Each hop is first relaxed halfway along, in up to 5 of the roomiest ways past the atoms in between. Only hops that may bear on a barrier, and a few more, get a band, by one of those ways. Another way gets one only if its middle lies below that band's top, so a lower way can be missed. A band starts with 5 to 9 images between its ends, and has springs of 1 eV/Å² and the improved tangent. FIRE moves it to 0.3 eV/Å or for 25 steps, and then, with its top image climbing and looser limits for the others, to 0.04 eV/Å or for 80 steps. A band that passes a resting place is split there. A top image that hasn't settled is then moved on its own, by BFGS. A hop is given up if its ends relax to other places, if over 0.12 eV/Å is left on its top image, or if an atom jumps over 2.2 Å between images. In a larger cell BFGS relaxes each form and saddle to 0.01 eV/Å or for 110 steps, with a saddle kept from moving along its unstable mode, or along its band if none is found. It counts as lost there if its fastest atom's distance to one of its 4 nearest neighbours changes by over 0.3 Å. Any band still running 120 minutes into the search is stopped, and so is any relaxation at 180 minutes.", "Fixed settings of the denser bands in PET-MAD: up to 12 hops that still have no saddle, and may decide the easiest path or the barrier that was asked for, get such bands from two starts, and keep the lower. Those have 7 to 35 images between their ends, whatever number the run has set, and springs of 5 eV/Å². FIRE moves them whole for up to 250 steps, and only then do their top images climb, by BFGS. They are given up 220 minutes into the search, and in this potential the search's other two limits on time are 180 minutes longer than usual.", "Fixed settings of DFT's correction of a hop: it takes up to 10 quasi-Newton steps, which start from the potential's force constants and move no atom over 0.2 Å. They end once the next is predicted to change the energy by under 0.02 eV, or 0.06 after the last that is allowed, and that change is added. A saddle whose first forces reach 0.15 eV/Å (rms) is also tested by a step off it, if any step is left."], "caution": "The crystal's structure or ground state is in some doubt; see the notes after the results.", "values": {"barrier_eV": 0.68, "path_crosses_the_crystal": "in the ab plane", "hops_calculated_in_DFT": [{"between": "S2 and S1", "length_Å": 3.58, "direction": "in the ac plane", "saddle_above_the_lowest_form_eV": 0.68}], "energy_above_the_lowest_form_eV": {"S2": 0.0, "S1": 0.52}, "neighbours_of_the_moving_ion": {"at_the_limiting_saddle": "1 Zr at 2.43 Å and 2 Ba at 3.04 Å", "nearest_other_atom_there": "S at 3.44 Å", "nearest_Zr_there_had_they_not_moved": "2.47 Å", "nearest_Zr_when_it_is_on_its_lattice_site": "2 at 2.48 Å"}, "by_the_learned_potential_alone": {"barrier_without_size_correction_eV": 0.82, "energies_along_the_limiting_hop_without_size_correction_eV": [0.02, 0.12, 0.49, 0.82, 0.72, 0.59, 0.56], "limiting_hop_bows_by_Å": 0.5}}, "structure": {"cell": {"a": 4.959, "c": 15.761}, "sites": [["Ba", "4e", 0, 0, 0.3582], ["Zr", "2a", 0, 0, 0], ["S", "4c", 0, 0.5, 0], ["S", "4e", 0, 0, 0.1636]], "relaxed_in": "r²SCAN+rVV10", "starting_structure": "a calculated one from the Materials Project"}, "ground_state": {"method": "r²SCAN+rVV10", "program": "dft", "energy_above_hull_meV_per_atom": 0, "magnetic_order": "none"}, "notes_on_the_results": {"notes": ["As the potential relaxes it in this supercell, without DFT, the vacancy is lowest at S2. It is 0.54 eV higher at S1.", "For the other form, DFT's energy is that of a structure which the potential relaxed and DFT didn't, since DFT's forces on it were already small.", "The barrier isn't corrected for the strain between the defect and its periodic copies, which is often worth 0.1 eV. The potential's correction, from a cell of 252 atoms (21.0 Å), wasn't applied, since its energies shift there against each other by up to 0.10 eV, which for an anion's vacancy may come from a change of its charge in the potential, and not from strain. With the larger cell's energies, the potential's own barrier would go from 0.82 to 0.72 eV. No elastic band was run there, and its forms and saddles were only relaxed again, so one of them may have turned into another.", "On the potential's vacancy and saddle, r²SCAN+rVV10 found forces of 0.08 eV/Å (rms). Relaxing them in r²SCAN+rVV10 moved atoms by up to 0.08 Å. That took 1 step for the vacancy and 1 step for the saddle.", "Of 8 candidate hops, the potential has a finished band for 5. With no correction for the cell's size, it has the limiting hop's top at 0.82 eV. The lowest hops that this calculation left to the potential are one from S2 to S2, of 4.44 Å, with its top at 1.27 eV; one from S2 to S2, of 4.96 Å along a, at 1.54 eV; one from S1 to S1, of 3.51 Å along ⟨110⟩, at 1.59 eV. Those with no finished band include one from S1 to S1, of 4.96 Å along a, whose roughly relaxed middle lies at 3.61 eV.", "Joining hops into one network in all three directions takes 1.21 eV, by a calculation that rests partly on structures which only the potential relaxed.", "In the supercell the potential has 0.82 eV for the saddle that limits its own easiest path, and on the same structures, with no atom moved, a second potential, PET-OMat, has 0.63 eV.", "The remaining notes are on the crystal's structure and ground state.", "At its size, the gap in r²SCAN+rVV10 is typically 20 to 40% too narrow, by our tests, and can be under half the real one."]}, "run_times": {"this_property": ["The learned potential PET-MAD, relaxations and nudged elastic bands for a vacancy's hops, then single points of the smaller cell in PET-OMat (62 atoms, at least 5 paths, minima and saddles relaxed again with 251 atoms): 3.5 min on 16 vCPUs (Intel Xeon).", "The learned potential PET-MAD, finite-difference Hessian to precondition DFT's steps, 3 runs (62 atoms): 53 to 54 s each on 4 vCPUs (AMD EPYC), summing to 2.7 min.", "r²SCAN+rVV10 single point, 2 runs (62 atoms, 4 k-points, charged cell): 48 to 50 s each on 4 vCPUs (AMD EPYC).", "r²SCAN+rVV10 single point, 3 runs (62 atoms, 4 k-points, charged cell): 14 to 15 s each on 16 vCPUs (AMD EPYC), summing to 43 s.", "Together these used 84 vCPU-minutes."]}}